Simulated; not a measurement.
{"formula": "InAlP2", "space_group": "P-4m2", "property": "point defect", "of": {"defect": "P vacancy"}, "method": {"name": "r²SCAN supercell at one k-point, searched from several starting structures in PBEsol, corrected for its size, and set against HSE06's band edges, with the energies of the states that are stable or nearly so from a larger supercell of 96 atoms", "program": "VASP 6.6.1, with our DFT code for the band edges and the permittivity, and pydefect 0.10.1 for the correction", "known_error": "Seven anion vacancies' levels were 0.6 eV from measured ones on average; formation energies were 0.5 eV off for Schottky and Frenkel pairs, nearly all in halides, and a like calculation of neutral oxygen vacancies was 0.8 eV off; those tests had no larger supercell."}, "notes": ["The remaining notes are on the crystal's structure and ground state.", "The gap in r²SCAN is typically 20 to 30% too narrow, by our tests."], "caution": "Some of these results are doubtful; see the notes after them.", "values": {"host_band_gap_eV": 2.27, "stable_charges": [3, 1, 0, -1, -2], "transition_levels": [{"charges": "+3/+1", "above_valence_band_eV": 0.04, "below_conduction_band_eV": 2.23}, {"charges": "+1/0", "above_valence_band_eV": 1.47, "below_conduction_band_eV": 0.8}, {"charges": "0/-1", "above_valence_band_eV": 1.84, "below_conduction_band_eV": 0.43}, {"charges": "-1/-2", "above_valence_band_eV": 2.15, "below_conduction_band_eV": 0.12}], "formation_energy_with_fermi_level_at_valence_band_top_eV": {"+3": 1.26, "+2": 1.48, "+1": 1.34, "0": 2.82, "-1": 4.66, "-2": 6.81, "-3": 9.1}, "formation_energy_with_fermi_level_in_mid_gap_eV": 2.48, "growth_for_these_energies": {"favours_the_defect": "most", "chemical_potentials_from_elements_at_0_K_eV": {"P": -0.76}, "in_equilibrium_with": ["the phases into which the crystal would decompose, in its place", "elemental In", "solid AlP from the Materials Project"]}, "opposite_growth": {"chemical_potentials_from_elements_at_0_K_eV": {"P": 0.0}, "in_equilibrium_with": ["the phases into which the crystal would decompose, in its place", "elemental P"], "adds_to_formation_energy_eV": 0.76}, "unpaired_electrons": {"+3": 0, "+1": 0, "0": 1, "-1": 0, "-2": 1}, "capture_of_a_carrier": {"charge_before": 0, "captures": "hole", "zero_phonon_line_eV": 1.47, "relaxation_energy_eV": 0.31, "mean_phonon_energy_meV": 26, "huang_rhys_factor": 12.0, "classical_barrier_to_nonradiative_capture_eV": 1.07, "emission_peak_if_radiative_eV": 1.16, "emission_width_at_300_K_eV": 0.31}}, "structure": {"cell": {"a": 4.017, "c": 5.693}, "sites": [["In", "1a", 0, 0, 0], ["Al", "1c", 0.5, 0.5, 0.5], ["P", "2g", 0, 0.5, 0.2725]], "relaxed_in": "r²SCAN", "starting_structure": "a calculated one, made by putting other elements into a structure from the Materials Project or the Crystallography Open Database and relaxing it with the learned potential PET-OMat"}, "ground_state": {"method": "r²SCAN", "program": "our DFT code", "energy_above_hull_meV_per_atom": 14, "magnetic_order": "none"}, "notes_on_the_results": {"notes": ["Charges from +3 to −3 were calculated, in a supercell of 48 atoms whose images lie 10.6 Å apart. There, at one mean-value k-point, away from Γ, VASP relaxed 19 defect structures with PBEsol, and then, with r²SCAN, the best at each charge that the defect held. A relaxation stops, often at its first step in the second functional, once it is predicted to gain under 4 meV more in the first or 8 meV in the second, and that gain is counted. One that runs out of steps may have up to 50 meV left. The size correction (after Kumagai and Oba) uses a static permittivity of 10.9.", "Aligned by the mean electrostatic potential, HSE06's valence-band top lies 0.28 eV below r²SCAN's, and its conduction-band bottom 0.08 eV above r²SCAN's, whose gap is 1.92 eV with the supercell's settings. Unless it is said below, a deep level stays put while those edges move, so its depth changes by that edge's shift.", "With r²SCAN, VASP also relaxed the states that are stable or nearly so in a larger supercell, of 96 atoms whose images lie 13.9 Å apart, and corrected them likewise. That changed their energies by −0.01 eV at +3, +0.08 eV at +2, +0.10 eV at +1, +0.03 eV at 0, +0.25 eV at −1, +0.12 eV at −2 and 0.00 eV at −3. The results include those changes, while the structures, the relaxation that follows a capture and any other state's energy are the first cell's. Counting from the valence-band top, the first cell alone gave (+1/0) at 1.54 eV; (0/−1) at 1.62 eV. A still larger cell might move (0/−1) by up to as much again, either way.", "The level (+3/+1) takes more than one electron at once (negative U), and there the charge +2 lies 0.18 eV higher.", "At a charge of +3, its 2 nearest Al (at first 2.39 Å away) move about 0.6 Å outwards, and its 2 nearest In (at first 2.54 Å away) move about 0.5 Å outwards. At a charge of +1, its 2 nearest Al (at first 2.39 Å away) move about 0.5 Å outwards, and its 2 nearest In (at first 2.54 Å away) move about 0.4 Å inwards. At a charge of 0, with one unpaired electron and 34% of the atoms' spin on one Al, its 2 nearest Al (at first 2.39 Å away) move by 0.1 to 0.5 Å outwards, and its 2 nearest In (at first 2.54 Å away) move about 0.4 Å inwards. At a charge of −1, its 2 nearest Al (at first 2.39 Å away) move about 0.3 Å inwards, and its 2 nearest In (at first 2.54 Å away) move about 0.25 Å inwards. At a charge of −2, with one unpaired electron and 59% of the atoms' spin on two Al, two In and two P, its 2 nearest Al (at first 2.39 Å away) move about 0.4 Å inwards, and its 2 nearest In (at first 2.54 Å away) move about 0.45 Å inwards.", "These energies put the crystal 14 meV per atom above its competing phases of other formulas, which is within the functional's error, so it is taken as level with them, which narrows the chemical potentials' range or fixes them.", "At a charge of 0 the defect can capture a hole from the valence-band top, which frees 1.47 eV. The atoms then move, by 2.9 amu^½ Å in mass-weighted distance, and give 0.31 eV to phonons, so the emission peaks at 1.16 eV. Of that relaxation, 0.06 eV is the correction for the cell's size, mostly for the ions' polarisation beyond it. The motion and its forces are only those within the cell. By the forces that set off that motion, the phonons' mean energy is 26 meV, and so the Huang–Rhys factor is 12. That makes the band 0.21 eV wide at half its height in the cold, and 0.31 eV at 300 K. The two states' parabolas cross 1.1 eV up, which is the classical barrier to capture without light. Any error in HSE06's gap passes into these energies. Stiff modes rule the phonons' mean energy, so the Huang–Rhys factor is a lower bound. In our tests in GaN, this method's emission peaks were 0.15 to 0.9 eV too low.", "That near the valence-band top, and at so high a charge, (+3/+1) may not lie in the gap at all, given the error of the correction for the cell's size. That near the conduction-band bottom, and at so high a charge, (−1/−2) may not lie in the gap at all, given the error of the correction for the cell's size.", "The size correction reaches 1.9 eV in the first supercell, so the energy at a charge of −3 is less sure. The level (+3/+1) lies inside r²SCAN's own valence band, and would leave the gap if it moved with that edge to HSE06's.", "The remaining notes are on the crystal's structure and ground state.", "Another structure of this formula, one from Alexandria in space group I-42d, lies 14 meV per atom below the crystal."]}, "run_times": {"this_property": ["Our DFT code, r²SCAN single point (4 atoms, 96 k-points): 8 s on 4 vCPUs (Intel Xeon Platinum 8259CL).", "Our DFT code, HSE06 single point with band energies (4 atoms, 108 k-points, bands at 2 k-points): 9 s on 16 vCPUs (AMD EPYC).", "Our DFT code, r²SCAN single point with band energies (4 atoms, 245 k-points, bands at 4 k-points): 7 s on 4 vCPUs (AMD EPYC 7R43).", "Our DFT code, r²SCAN DFPT Γ-point phonons, permittivity and Born charges with their ground state (4 atoms, 150 k-points, 700-point k-mesh for the density and further k-points of its own for the field's response): 51 s on 4 vCPUs (Intel Xeon).", "pydefect, finite-size charge corrections, 30 runs: 1 to 3 s each on 4 vCPUs (AMD EPYC), summing to 67 s.", "Its runs, timed or not, include those on the perfect crystal, and any on an element, but not those behind its hull of competing phases."]}}